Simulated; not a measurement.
{"material": "amorphous Ge₄₃Si₂₄Se₃₃", "nominal_atomic_percent": {"Ge": 43.0, "Se": 33.0, "Si": 24.0}, "how_its_cells_were_made": "A learned potential (a NEP) cooled 6 melts of about 100 atoms (starting temperature 1200 K) at 0.7 K/ps, under 0.3 GPa, and another, PET-MAD, annealed them. VASP, in r²SCAN+rVV10 without spin, then relaxed each glass's atoms and volume at 0 K. The melts were cooled under a load, which was chosen to bring six trial glasses near their measured densities. So fast a quench leaves more disorder than a real glass has, and the composition may really crystallise or unmix.", "cell": "Number 6 of 6. One cell's values scatter about the glass's.", "atoms_in_the_cell": {"Ge": 43, "Se": 33, "Si": 24}, "structure": {"method": "A learned potential's quench, last relaxed in r²SCAN+rVV10 by our DFT code.", "cubic_cell_side_angstrom": 13.503, "positions_angstrom": {"Ge": [[8.46, 13.46, 0.72], [9.54, 8.92, 5.63], [12.02, 5.13, 10.07], [0.2, 5.32, 11.86], [9.37, 3.22, 12.24], [7.98, 2.44, 8.83], [0.2, 13.07, 0.62], [9.52, 8.96, 0.68], [6.06, 1.22, 11.41], [0.95, 1.42, 12.51], [1.03, 1.07, 5.96], [11.35, 7.58, 4.41], [12.22, 0.3, 2.52], [9.69, 8.2, 9.73], [4.82, 1.56, 13.41], [7.31, 10.8, 11.42], [7.66, 7.79, 4.4], [0.91, 1.54, 9.93], [7.92, 13.16, 11.71], [3.75, 10.14, 12.34], [0.2, 9.14, 13.16], [6.31, 12.27, 1.42], [13.35, 6.85, 5.82], [7.25, 3.35, 10.98], [9.76, 11.35, 4.62], [12.57, 9.45, 3.32], [11.63, 2.5, 7.25], [2.88, 2.94, 12.93], [12.18, 2.63, 3.33], [5.51, 5.11, 11.35], [2.82, 4.91, 11.24], [12.32, 6.48, 8.04], [12.98, 13.11, 4.75], [8.62, 2.41, 0.94], [11.17, 10.5, 1.58], [9.44, 3.45, 6.99], [10.1, 12.51, 2.4], [9.88, 3.39, 2.84], [2.28, 9.8, 0.74], [4.13, 13.41, 1.58], [12.81, 6.85, 0.11], [9.53, 5.68, 9.9], [11.04, 1.53, 11.27]], "Se": [[9.31, 0.47, 9.77], [3.02, 6.79, 12.9], [2.47, 11.69, 7.9], [12.24, 10.85, 5.28], [2.44, 3.4, 1.91], [6.6, 7.33, 10.94], [12.78, 3.25, 13.23], [6.52, 5.42, 7.24], [5.04, 5.13, 3.95], [12.35, 12.46, 8.3], [3.1, 2.52, 9.35], [0.61, 8.9, 10.82], [2.89, 12.24, 11.55], [7.0, 1.75, 4.44], [3.24, 7.48, 9.13], [2.21, 11.63, 3.96], [11.74, 8.73, 8.52], [6.98, 10.98, 3.33], [5.8, 5.17, 0.31], [1.13, 4.81, 5.42], [2.9, 8.36, 2.52], [7.34, 11.06, 7.82], [5.92, 8.44, 0.86], [9.2, 5.68, 12.56], [3.3, 1.54, 5.4], [6.17, 1.31, 7.7], [1.63, 8.52, 5.93], [9.9, 5.83, 2.68], [0.27, 6.05, 2.17], [9.3, 13.19, 6.18], [10.98, 11.44, 11.5], [5.55, 8.54, 5.41], [10.01, 5.83, 7.1]], "Si": [[3.65, 1.68, 3.16], [2.17, 12.01, 1.67], [12.45, 11.15, 13.24], [7.62, 8.99, 2.25], [4.02, 12.19, 9.53], [5.36, 8.28, 9.28], [9.43, 9.67, 11.73], [11.46, 0.23, 6.55], [4.77, 0.89, 9.46], [13.19, 3.05, 5.54], [8.37, 8.96, 7.81], [8.44, 3.5, 4.79], [5.85, 10.58, 9.52], [7.07, 5.47, 4.97], [2.73, 8.26, 11.22], [0.93, 13.41, 8.14], [6.43, 7.72, 7.33], [1.45, 9.44, 3.86], [5.56, 3.04, 3.19], [5.91, 10.47, 13.3], [6.32, 3.1, 1.02], [0.09, 3.82, 1.83], [12.31, 2.81, 9.52], [10.47, 6.75, 0.64]]}}, "density": {"method": "The volume that VASP's r²SCAN+rVV10 gave after the learned potential's quench.", "known_error": "It was about 4% under the measured density in 32 chalcogenide glasses and films.", "g_per_cm3": 4.32}, "thermal_conductivity": {"method": "Calculated by the harmonic theory of Allen and Feldman, in r²SCAN+rVV10 without spin, by our plane-wave PAW DFT code. That relaxed the cell's atoms again at its volume, to 0.003 eV/Å, and found its force constants by perturbation theory, at 300 eV and Γ. They were interpolated to 4×4×4 wavevectors, with the long-ranged forces of the Born charges. A mode's diffusivity sums its couplings to the others by the heat flux, and we gave that sum's delta function a Gaussian's standard deviation of 0.56 meV, which is four spacings of the lower half of the modes. The modes have Bose–Einstein statistics, and the structure is frozen at every temperature. Anharmonicity, the long free paths of sound waves, any electrons' heat and a film's interfaces are left out.", "known_error": "It usually reads low, and it failed its check on changes. For about 35 chalcogenide glasses and films at room temperature, it gave a median of about 0.75 of the measured value, and 0.6 to 1.15 for eight in ten. Most bulk selenides read about 0.7, as did Ge₂Sb₂Te₅, the best-measured film, while one laboratory's films and two Te-rich glasses mostly read high. It followed the changes among bulk Ge–Ga–Se glasses, but among like tellurides it did worse than assuming none. Other temperatures are unchecked, and many such glasses soften or crystallise below 600 K.", "at_300_k_w_per_m_k": 0.257, "along_x_y_and_z_at_300_k_w_per_m_k": [0.255, 0.255, 0.262], "by_temperature_w_per_m_k": {"100 K": 0.217, "150 K": 0.24, "200 K": 0.249, "250 K": 0.254, "300 K": 0.257, "400 K": 0.26, "500 K": 0.262, "600 K": 0.263}}, "dielectric_response": {"method": "Perturbation theory in r²SCAN+rVV10 by our DFT code, on one shifted k-point, with the ions' part from the harmonic modes at Γ. One soft mode can dominate that part in a cell.", "known_error": "These weren't checked against measurements, and defect levels in a quenched cell's gap can inflate them. In 99 chalcogenide cells the electronic constant was a median 6% above that of a method in VASP, and the static one 9%. In this cell, the program warned that the k-points may be too few for this response.", "electronic_dielectric_constant": 13.6, "static_dielectric_constant": 18.7, "mean_born_charges_e": {"Ge": 0.69, "Se": -1.84, "Si": 1.29}}, "run_times": ["r²SCAN+rVV10 relaxation, perturbation theory with a field and Allen–Feldman sums in our DFT code (100 atoms): 749 s on 16 vCPUs (AMD EPYC)."]}